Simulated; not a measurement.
{"formula": "BaAu2(SO4)4", "space_group": "C2/m", "property": "infrared spectrum", "method": {"name": "r²SCAN, from the harmonic vibrations at Γ and the Born charges", "program": "dft", "known_error": "In our tests of r²SCAN on 200 measured infrared and Raman lines of 41 crystals, half of the frequencies were within 1.6% and nine in ten within 7%, soft ones worst, but no intensity was compared with a measurement."}, "notes": ["By symmetry, the optical modes are 15Ag + 15Bg, seen in Raman spectra alone; and 17Au + 19Bu, seen in infrared spectra alone.", "Only a few kinds of bond are examined in naming a mode's motion, so it may also stretch others.", "The lines are at their harmonic, transverse frequencies. Stability away from Γ wasn't calculated. Intensities are areas, averaged over directions and for a mole of the formula as it's written. A relative one has the largest as 100, and is null where symmetry forbids the line. Brackets give the direction of the field that is absorbed. Only the main shares of the kinetic energy are given.", "The values leave out spin–orbit coupling.", "The remaining notes are on the crystal's structure and ground state.", "In our tests on compounds of Rh, Ir, Pd, Pt or Au with oxygen or a halogen, the gap in r²SCAN was typically 30 to 50% narrower than HSE06's, which may itself be too wide."], "structure": {"cell": {"a": 9.74, "b": 9.14, "c": 9.209, "beta": 112.21}, "sites": [["Ba", "2a", 0, 0, 0], ["Au", "2c", 0, 0, 0.5], ["Au", "2d", 0, 0.5, 0.5], ["S", "8j", 0.1579, 0.2494, 0.7262], ["O", "8j", 0.0208, 0.3483, 0.6634], ["O", "8j", 0.1369, 0.1637, 0.8474], ["O", "8j", 0.1583, 0.1515, 0.5909], ["O", "8j", 0.2077, 0.1662, 0.23]], "relaxed_in": "r²SCAN", "starting_structure": "a calculated one from the Materials Project"}, "values": {"infrared_active_lines": 36, "strongest_line_cm-1": 858, "its_intensity_km_per_mol": 5671, "total_intensity_km_per_mol": 14364, "highest_polar_longitudinal_frequency_cm-1": 1341, "lines": [{"frequency_cm-1": 67, "symmetry": "Bu (⊥ b)", "relative_intensity": 0, "raman_active": false, "kinetic_energy": "Au 36%, O 36%, Ba 25%"}, {"frequency_cm-1": 70, "symmetry": "Au (∥ b)", "relative_intensity": 0, "raman_active": false, "kinetic_energy": "Ba 45%, O 33%"}, {"frequency_cm-1": 75, "symmetry": "Bg", "relative_intensity": null, "raman_active": true, "kinetic_energy": "O 69%, S 31%", "motion": "shifts SO₄ groups"}, {"frequency_cm-1": 78, "symmetry": "Ag", "relative_intensity": null, "raman_active": true, "kinetic_energy": "O 70%, S 30%", "motion": "shifts SO₄ groups"}, {"frequency_cm-1": 79, "symmetry": "Bu (⊥ b)", "relative_intensity": 0, "raman_active": false, "kinetic_energy": "Au 42%, O 26%, Ba 24%"}, {"frequency_cm-1": 80, "symmetry": "Bu (⊥ b)", "relative_intensity": 0, "raman_active": false, "kinetic_energy": "Au 82%, O 17%"}, {"frequency_cm-1": 95, "symmetry": "Bg", "relative_intensity": null, "raman_active": true, "kinetic_energy": "O 80%, S 20%", "motion": "shifts SO₄ groups"}, {"frequency_cm-1": 105, "symmetry": "Bu (⊥ b)", "relative_intensity": 2, "raman_active": false, "kinetic_energy": "Ba 69%, Au 17%"}, {"frequency_cm-1": 107, "symmetry": "Au (∥ b)", "relative_intensity": 0, "raman_active": false, "kinetic_energy": "Au 60%, O 30%"}, {"frequency_cm-1": 114, "symmetry": "Bg", "relative_intensity": null, "raman_active": true, "kinetic_energy": "O 88%", "motion": "turns SO₄ groups"}, {"frequency_cm-1": 118, "symmetry": "Au (∥ b)", "relative_intensity": 1, "raman_active": false, "kinetic_energy": "O 52%, Ba 37%"}, {"frequency_cm-1": 124, "symmetry": "Au (∥ b)", "relative_intensity": 0, "raman_active": false, "kinetic_energy": "O 77%"}, {"frequency_cm-1": 137, "symmetry": "Bu (⊥ b)", "relative_intensity": 3, "raman_active": false, "kinetic_energy": "Ba 50%, O 38%"}, {"frequency_cm-1": 140, "symmetry": "Ag", "relative_intensity": null, "raman_active": true, "kinetic_energy": "O 89%", "motion": "turns SO₄ groups"}, {"frequency_cm-1": 149, "symmetry": "Bg", "relative_intensity": null, "raman_active": true, "kinetic_energy": "O 93%", "motion": "turns SO₄ groups"}, {"frequency_cm-1": 157, "symmetry": "Ag", "relative_intensity": null, "raman_active": true, "kinetic_energy": "O 77%, S 23%", "motion": "shifts SO₄ groups"}, {"frequency_cm-1": 162, "symmetry": "Au (∥ b)", "relative_intensity": 0, "raman_active": false, "kinetic_energy": "O 80%, S 17%", "motion": "shifts SO₄ groups"}, {"frequency_cm-1": 179, "symmetry": "Bu (⊥ b)", "relative_intensity": 0, "raman_active": false, "kinetic_energy": "O 49%, Au 41%"}, {"frequency_cm-1": 197, "symmetry": "Bu (⊥ b)", "relative_intensity": 1, "raman_active": false, "kinetic_energy": "O 57%, Au 35%"}, {"frequency_cm-1": 202, "symmetry": "Ag", "relative_intensity": null, "raman_active": true, "kinetic_energy": "O 90%", "motion": "turns SO₄ groups"}, {"frequency_cm-1": 230, "symmetry": "Au (∥ b)", "relative_intensity": 0, "raman_active": false, "kinetic_energy": "O 78%", "motion": "turns SO₄ groups"}, {"frequency_cm-1": 259, "symmetry": "Bg", "relative_intensity": null, "raman_active": true, "kinetic_energy": "O 89%"}, {"frequency_cm-1": 259, "symmetry": "Bu (⊥ b)", "relative_intensity": 0, "raman_active": false, "kinetic_energy": "O 87%", "motion": "turns SO₄ groups"}, {"frequency_cm-1": 276, "symmetry": "Ag", "relative_intensity": null, "raman_active": true, "kinetic_energy": "O 91%", "motion": "turns SO₄ groups"}, {"frequency_cm-1": 283, "symmetry": "Au (∥ b)", "relative_intensity": 0, "raman_active": false, "kinetic_energy": "O 71%, Au 24%"}, {"frequency_cm-1": 295, "symmetry": "Bu (⊥ b)", "relative_intensity": 3, "raman_active": false, "kinetic_energy": "O 74%, Au 20%"}, {"frequency_cm-1": 305, "symmetry": "Bg", "relative_intensity": null, "raman_active": true, "kinetic_energy": "O 80%, S 20%"}, {"frequency_cm-1": 319, "symmetry": "Au (∥ b)", "relative_intensity": 16, "raman_active": false, "kinetic_energy": "O 61%, Au 20%, S 18%"}, {"frequency_cm-1": 319, "symmetry": "Ag", "relative_intensity": null, "raman_active": true, "kinetic_energy": "O 79%, S 21%"}, {"frequency_cm-1": 335, "symmetry": "Bu (⊥ b)", "relative_intensity": 0, "raman_active": false, "kinetic_energy": "O 61%, Au 21%, S 18%"}, {"frequency_cm-1": 388, "symmetry": "Bg", "relative_intensity": null, "raman_active": true, "kinetic_energy": "O 99%", "motion": "bends SO₄ groups"}, {"frequency_cm-1": 428, "symmetry": "Bu (⊥ b)", "relative_intensity": 0, "raman_active": false, "kinetic_energy": "O 98%", "motion": "bends SO₄ groups"}, {"frequency_cm-1": 432, "symmetry": "Ag", "relative_intensity": null, "raman_active": true, "kinetic_energy": "O 100%", "motion": "bends SO₄ groups"}, {"frequency_cm-1": 432, "symmetry": "Au (∥ b)", "relative_intensity": 0, "raman_active": false, "kinetic_energy": "O 99%", "motion": "bends SO₄ groups"}, {"frequency_cm-1": 545, "symmetry": "Bg", "relative_intensity": null, "raman_active": true, "kinetic_energy": "O 99%", "motion": "bends SO₄ groups"}, {"frequency_cm-1": 555, "symmetry": "Bg", "relative_intensity": null, "raman_active": true, "kinetic_energy": "O 70%, S 30%", "motion": "bends SO₄ groups"}, {"frequency_cm-1": 558, "symmetry": "Ag", "relative_intensity": null, "raman_active": true, "kinetic_energy": "O 99%", "motion": "bends SO₄ groups"}, {"frequency_cm-1": 565, "symmetry": "Bg", "relative_intensity": null, "raman_active": true, "kinetic_energy": "O 72%, S 28%", "motion": "bends SO₄ groups"}, {"frequency_cm-1": 568, "symmetry": "Au (∥ b)", "relative_intensity": 8, "raman_active": false, "kinetic_energy": "O 66%, S 33%", "motion": "bends SO₄ groups"}, {"frequency_cm-1": 568, "symmetry": "Bu (⊥ b)", "relative_intensity": 4, "raman_active": false, "kinetic_energy": "O 69%, S 30%", "motion": "bends SO₄ groups"}, {"frequency_cm-1": 570, "symmetry": "Ag", "relative_intensity": null, "raman_active": true, "kinetic_energy": "O 76%, S 24%", "motion": "bends SO₄ groups"}, {"frequency_cm-1": 577, "symmetry": "Au (∥ b)", "relative_intensity": 1, "raman_active": false, "kinetic_energy": "O 71%, S 28%", "motion": "bends SO₄ groups"}, {"frequency_cm-1": 580, "symmetry": "Bu (⊥ b)", "relative_intensity": 0, "raman_active": false, "kinetic_energy": "O 68%, S 30%", "motion": "bends SO₄ groups"}, {"frequency_cm-1": 581, "symmetry": "Ag", "relative_intensity": null, "raman_active": true, "kinetic_energy": "O 75%, S 25%", "motion": "bends SO₄ groups"}, {"frequency_cm-1": 604, "symmetry": "Au (∥ b)", "relative_intensity": 0, "raman_active": false, "kinetic_energy": "O 94%", "motion": "bends SO₄ groups"}, {"frequency_cm-1": 610, "symmetry": "Bu (⊥ b)", "relative_intensity": 0, "raman_active": false, "kinetic_energy": "O 92%", "motion": "bends SO₄ groups"}, {"frequency_cm-1": 661, "symmetry": "Bg", "relative_intensity": null, "raman_active": true, "kinetic_energy": "O 81%, S 19%", "motion": "bends SO₄ groups"}, {"frequency_cm-1": 671, "symmetry": "Ag", "relative_intensity": null, "raman_active": true, "kinetic_energy": "O 82%, S 18%", "motion": "bends SO₄ groups"}, {"frequency_cm-1": 704, "symmetry": "Au (∥ b)", "relative_intensity": 2, "raman_active": false, "kinetic_energy": "O 79%, S 18%", "motion": "bends SO₄ groups"}, {"frequency_cm-1": 706, "symmetry": "Bu (⊥ b)", "relative_intensity": 4, "raman_active": false, "kinetic_energy": "O 78%, S 17%", "motion": "bends SO₄ groups"}, {"frequency_cm-1": 858, "symmetry": "Au (∥ b)", "relative_intensity": 100, "raman_active": false, "kinetic_energy": "O 69%, S 31%", "motion": "stretches S–O antisymmetrically"}, {"frequency_cm-1": 872, "symmetry": "Bu (⊥ b)", "relative_intensity": 2, "raman_active": false, "kinetic_energy": "O 67%, S 33%", "motion": "stretches S–O antisymmetrically"}, {"frequency_cm-1": 900, "symmetry": "Au (∥ b)", "relative_intensity": 2, "raman_active": false, "kinetic_energy": "O 84%, S 15%", "motion": "stretches S–O"}, {"frequency_cm-1": 910, "symmetry": "Bu (⊥ b)", "relative_intensity": 19, "raman_active": false, "kinetic_energy": "O 86%", "motion": "stretches S–O"}, {"frequency_cm-1": 912, "symmetry": "Bg", "relative_intensity": null, "raman_active": true, "kinetic_energy": "O 86%", "motion": "stretches S–O"}, {"frequency_cm-1": 919, "symmetry": "Ag", "relative_intensity": null, "raman_active": true, "kinetic_energy": "O 89%", "motion": "stretches S–O"}, {"frequency_cm-1": 940, "symmetry": "Bg", "relative_intensity": null, "raman_active": true, "kinetic_energy": "O 65%, S 35%", "motion": "stretches S–O antisymmetrically"}, {"frequency_cm-1": 988, "symmetry": "Ag", "relative_intensity": null, "raman_active": true, "kinetic_energy": "O 59%, S 41%", "motion": "stretches S–O antisymmetrically"}, {"frequency_cm-1": 1144, "symmetry": "Au (∥ b)", "relative_intensity": 0, "raman_active": false, "kinetic_energy": "O 74%, S 26%", "motion": "stretches S–O"}, {"frequency_cm-1": 1155, "symmetry": "Bg", "relative_intensity": null, "raman_active": true, "kinetic_energy": "O 72%, S 28%", "motion": "stretches S–O antisymmetrically"}, {"frequency_cm-1": 1155, "symmetry": "Bu (⊥ b)", "relative_intensity": 45, "raman_active": false, "kinetic_energy": "O 73%, S 27%", "motion": "stretches S–O"}, {"frequency_cm-1": 1205, "symmetry": "Ag", "relative_intensity": null, "raman_active": true, "kinetic_energy": "O 68%, S 32%", "motion": "stretches S–O antisymmetrically"}, {"frequency_cm-1": 1302, "symmetry": "Bg", "relative_intensity": null, "raman_active": true, "kinetic_energy": "O 55%, S 45%", "motion": "stretches S–O antisymmetrically"}, {"frequency_cm-1": 1303, "symmetry": "Au (∥ b)", "relative_intensity": 11, "raman_active": false, "kinetic_energy": "O 55%, S 45%", "motion": "stretches S–O antisymmetrically"}, {"frequency_cm-1": 1307, "symmetry": "Bu (⊥ b)", "relative_intensity": 26, "raman_active": false, "kinetic_energy": "O 55%, S 45%", "motion": "stretches S–O antisymmetrically"}, {"frequency_cm-1": 1308, "symmetry": "Ag", "relative_intensity": null, "raman_active": true, "kinetic_energy": "O 55%, S 45%", "motion": "stretches S–O antisymmetrically"}]}, "ground_state": {"method": "r²SCAN", "program": "dft", "energy_above_hull_meV_per_atom": 0, "magnetic_order": "none"}, "notes_on_the_results": {"notes": ["The Born charges, as means over directions and each element's atoms, are 3.33 for Ba, 2.14 for Au, 3.54 for S and −1.36 for O. A line's dipole needn't follow from the mean Born charges, since their principal values run from 0.56 to 3.76 for Au, from 2.01 to 4.98 for S and from −2.84 to −0.47 for O."]}, "run_times": {"this_property": ["r²SCAN DFPT Γ-point phonons, permittivity and Born charges with their ground state (23 atoms, 45 k-points, further k-points of its own for the field's response): 74 s on 16 vCPUs (AMD EPYC)."]}}